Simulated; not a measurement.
{"formula": "C14H10BrN3O3S", "space_group": "P-1", "property": "electric field gradients and quadrupole couplings", "method": {"name": "r²SCAN+rVV10", "program": "dft", "known_error": "In our tests on 74 crystals, 83 quadrupole couplings of various elements lay typically 10% from the measured ones, and within 25% four times in five, though small ones can be far off."}, "notes": ["The gradients are for atoms at rest. Vzz is the tensor's principal value of largest size. A coupling is the size of eQVzz/h, for the isotope's tabulated quadrupole moment Q (Stone, IAEA, INDC(NDS)-0833, 2021). A site's number counts its element's sites in the structure's order.", "Our tests had no ²H, and no ¹⁴N in a molecule. Where water or a CH₃, NH₃ or NH₄ group turns, a measured coupling is an average, and can be far smaller."], "caution": "Some of these results are doubtful; see the notes after them.", "structure": {"cell": {"a": 6.963, "b": 8.798, "c": 11.883, "alpha": 86.94, "beta": 74.72, "gamma": 88.43}, "sites": [["C", "2i", 0.0393, 0.2671, 0.0506], ["C", "2i", 0.0511, 0.8842, 0.5934], ["C", "2i", 0.0567, 0.5284, 0.8183], ["C", "2i", 0.0964, 0.9631, 0.6806], ["C", "2i", 0.1083, 0.6432, 0.8812], ["C", "2i", 0.1427, 0.5013, 0.1724], ["C", "2i", 0.1998, 0.8024, 0.5185], ["C", "2i", 0.2158, 0.4389, 0.739], ["C", "2i", 0.2368, 0.2969, 0.045], ["C", "2i", 0.2884, 0.9616, 0.6945], ["C", "2i", 0.2914, 0.414, 0.1031], ["C", "2i", 0.311, 0.3671, 0.531], ["C", "2i", 0.3927, 0.7986, 0.5316], ["C", "2i", 0.4365, 0.8792, 0.6197], ["H", "2i", 0.003, 0.1752, 0.0031], ["H", "2i", 0.0985, 0.115, 0.4165], ["H", "2i", 0.0716, 0.4931, 0.611], ["H", "2i", 0.1652, 0.7393, 0.4505], ["H", "2i", 0.1829, 0.5938, 0.2179], ["H", "2i", 0.2633, 0.665, 0.8744], ["H", "2i", 0.3231, 0.0235, 0.7628], ["H", "2i", 0.4462, 0.436, 0.0957], ["H", "2i", 0.414, 0.1208, 0.3701], ["H", "2i", 0.4824, 0.2892, 0.6321], ["O", "2i", 0.346, 0.0876, 0.9352], ["O", "2i", 0.3574, 0.38, 0.7688], ["O", "2i", 0.4324, 0.7618, 0.0362], ["N", "2i", 0.1881, 0.4322, 0.6286], ["N", "2i", 0.3945, 0.2005, 0.976], ["N", "2i", 0.4618, 0.2811, 0.5505], ["S", "2i", 0.2649, 0.4056, 0.4014], ["Br", "2i", 0.1107, 0.9286, 0.2158]], "relaxed_in": "r²SCAN+rVV10", "starting_structure": "a measured one from the Crystallography Open Database"}, "values": {"sites": {"C1": {"Vzz_1e21_V_per_m2": 3.3, "asymmetry": 0.26}, "C2": {"Vzz_1e21_V_per_m2": 2.7, "asymmetry": 0.15}, "C3": {"Vzz_1e21_V_per_m2": 2.45, "asymmetry": 0.57}, "C4": {"Vzz_1e21_V_per_m2": -3.33, "asymmetry": 0.64}, "C5": {"Vzz_1e21_V_per_m2": 3.06, "asymmetry": 0.14}, "C6": {"Vzz_1e21_V_per_m2": 3.03, "asymmetry": 0.13}, "C7": {"Vzz_1e21_V_per_m2": 2.48, "asymmetry": 0.14}, "C8": {"Vzz_1e21_V_per_m2": 3.38, "asymmetry": 0.74}, "C9": {"Vzz_1e21_V_per_m2": -3.15, "asymmetry": 0.54}, "C10": {"Vzz_1e21_V_per_m2": 2.74, "asymmetry": 0.26}, "C11": {"Vzz_1e21_V_per_m2": 3.28, "asymmetry": 0.21}, "C12": {"Vzz_1e21_V_per_m2": -2.25, "asymmetry": 0.91}, "C13": {"Vzz_1e21_V_per_m2": -2.93, "asymmetry": 0.24}, "C14": {"Vzz_1e21_V_per_m2": 2.63, "asymmetry": 0.2}, "H1": {"Vzz_1e21_V_per_m2": 2.83, "asymmetry": 0.04, "isotope": "2H", "quadrupole_coupling_size_MHz": 0.196, "highest_NQR_line_MHz": 0.149}, "H2": {"Vzz_1e21_V_per_m2": 2.96, "asymmetry": 0.07, "isotope": "2H", "quadrupole_coupling_size_MHz": 0.205, "highest_NQR_line_MHz": 0.157}, "H3": {"Vzz_1e21_V_per_m2": 3.12, "asymmetry": 0.2, "isotope": "2H", "quadrupole_coupling_size_MHz": 0.215, "highest_NQR_line_MHz": 0.172}, "H4": {"Vzz_1e21_V_per_m2": 2.84, "asymmetry": 0.08, "isotope": "2H", "quadrupole_coupling_size_MHz": 0.196, "highest_NQR_line_MHz": 0.151}, "H5": {"Vzz_1e21_V_per_m2": 2.84, "asymmetry": 0.06, "isotope": "2H", "quadrupole_coupling_size_MHz": 0.196, "highest_NQR_line_MHz": 0.15}, "H6": {"Vzz_1e21_V_per_m2": 2.87, "asymmetry": 0.06, "isotope": "2H", "quadrupole_coupling_size_MHz": 0.198, "highest_NQR_line_MHz": 0.151}, "H7": {"Vzz_1e21_V_per_m2": 2.79, "asymmetry": 0.06, "isotope": "2H", "quadrupole_coupling_size_MHz": 0.193, "highest_NQR_line_MHz": 0.148}, "H8": {"Vzz_1e21_V_per_m2": 2.9, "asymmetry": 0.03, "isotope": "2H", "quadrupole_coupling_size_MHz": 0.2, "highest_NQR_line_MHz": 0.152}, "H9": {"Vzz_1e21_V_per_m2": 2.95, "asymmetry": 0.07, "isotope": "2H", "quadrupole_coupling_size_MHz": 0.204, "highest_NQR_line_MHz": 0.157}, "H10": {"Vzz_1e21_V_per_m2": 2.97, "asymmetry": 0.21, "isotope": "2H", "quadrupole_coupling_size_MHz": 0.205, "highest_NQR_line_MHz": 0.165}, "O1": {"Vzz_1e21_V_per_m2": -22.4, "asymmetry": 0.62, "isotope": "17O", "quadrupole_coupling_size_MHz": 13.8, "highest_NQR_line_MHz": 3.9}, "O2": {"Vzz_1e21_V_per_m2": -15.0, "asymmetry": 0.12, "isotope": "17O", "quadrupole_coupling_size_MHz": 9.28, "highest_NQR_line_MHz": 2.78}, "O3": {"Vzz_1e21_V_per_m2": -21.9, "asymmetry": 0.68, "isotope": "17O", "quadrupole_coupling_size_MHz": 13.6, "highest_NQR_line_MHz": 3.79}, "N1": {"Vzz_1e21_V_per_m2": -6.6, "asymmetry": 0.43, "isotope": "14N", "quadrupole_coupling_size_MHz": 3.26, "highest_NQR_line_MHz": 2.8}, "N2": {"Vzz_1e21_V_per_m2": -2.37, "asymmetry": 0.08, "isotope": "14N", "quadrupole_coupling_size_MHz": 1.17, "highest_NQR_line_MHz": 0.903}, "N3": {"Vzz_1e21_V_per_m2": -6.67, "asymmetry": 0.49, "isotope": "14N", "quadrupole_coupling_size_MHz": 3.3, "highest_NQR_line_MHz": 2.87}, "S": {"Vzz_1e21_V_per_m2": 20.0, "asymmetry": 0.84, "isotope": "33S", "quadrupole_coupling_size_MHz": 33.6, "highest_NQR_line_MHz": 18.7}, "Br": {"Vzz_1e21_V_per_m2": 73.3, "asymmetry": 0.08, "Vzz_axis": "towards a neighbouring C", "isotope": "79Br", "quadrupole_coupling_size_MHz": 547, "highest_NQR_line_MHz": 274}}}, "ground_state": {"method": "r²SCAN+rVV10", "program": "dft", "energy_above_hull_meV_per_atom": 354, "magnetic_order": "none"}, "notes_on_the_results": {"notes": ["By Löwdin's projections, Br's p orbital along the axis of Vzz holds 1.19 electrons, and the two across it 1.94 each on average. These counts move charge from anions to cations, so they compare only between sites with like neighbours, and to about 0.03 electron. In our tests such counts followed large changes of a gradient, but not always those of about 10%.", "Where the asymmetry is near 1, Vzz's sign and axis say little.", "The remaining notes are on the crystal's structure and ground state.", "In our tests on crystals of molecules, so narrow a gap in r²SCAN+rVV10 was typically 25 to 40% narrower than HSE06's, which may itself be too narrow."]}, "run_times": {"this_property": ["r²SCAN+rVV10 single point with electric field gradients (64 atoms, 72 k-points): 54 s on 16 vCPUs (Intel Xeon).", "r²SCAN+rVV10 single point (64 atoms, 72 k-points): 48 s on 16 vCPUs (AMD EPYC).", "Together these used 27 vCPU-minutes."]}}